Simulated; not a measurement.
{"formula": "(C6H8N4)Cl2", "space_group": "C2/m", "property": "Bader charges", "method": {"name": "r²SCAN+rVV10, with Bader's analysis of the density", "program": "our DFT code", "known_error": "In our tests on over 100 crystals, our DFT code's and VASP's mean charges of an element differed by 0.01 e in the median, and by about 0.3 e at most, in perchlorates, where our DFT code's match a calculation with all the electrons."}, "notes": ["Sites are numbered by element in the order of the structure's list, and are given only where an element's atoms differ by 0.05 e or more.", "A Bader charge is not an oxidation state: in a salt it's usually smaller, and in an alloy it also counts how the atoms share the space.", "Our own script averages the atoms' charges, and gives any maximum of the density on a bond between two like atoms of a non-metal or metalloid to those atoms.", "The remaining notes are on the crystal's structure and ground state.", "In a crystal of molecules, the gap in r²SCAN+rVV10 was typically 35 to 45% narrower than by G₀W₀ in our tests."], "values": {"mean_charges_e": {"C": 0.67, "H": 0.36, "N": -1.34, "Cl": -0.76}, "charges_of_unlike_sites_e": {"C1": 1.16, "C2": 0.42, "H1": 0.19, "H2": 0.53}, "mean_basin_volumes_Å3": {"C": 9.6, "H": 4.0, "N": 14.0, "Cl": 35.5}}, "structure": {"cell": {"a": 9.283, "b": 10.131, "c": 4.745, "beta": 100.19}, "sites": [["C", "4g", 0, 0.0704, 0], ["C", "8j", 0.048, 0.2776, 0.9065], ["H", "8j", 0.097, 0.3575, 0.8059], ["H", "8j", 0.1481, 0.113, 0.7237], ["N", "8j", 0.0762, 0.1483, 0.8522], ["Cl", "4i", 0.2747, 0, 0.5098]], "relaxed_in": "r²SCAN+rVV10", "starting_structure": "a measured one from the Crystallography Open Database"}, "ground_state": {"method": "r²SCAN+rVV10", "program": "our DFT code", "energy_above_hull_meV_per_atom": 184, "magnetic_order": "none"}, "notes_on_the_results": {"notes": ["The remaining notes are on the crystal's structure and ground state.", "Its volume ends 5% smaller than in the measured structure from which it began. The calculation leaves out thermal and zero-point expansion."]}, "run_times": {"this_property": ["Our DFT code, r²SCAN+rVV10 single point with Bader charges (20 atoms, 196 k-points): 8 s on 16 vCPUs (AMD EPYC)."]}}